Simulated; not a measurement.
{"material": "amorphous W₇₈Al₂₂", "nominal_atomic_percent": {"Al": 22.0, "W": 78.0}, "how_its_cells_were_made": "The learned potential PET-MAD-S 1.6 cooled 6 melts of about 100 atoms (starting temperature 3300 to 3400 K) at 37 to 340 K/ps, with its pressure corrected to DFT's, to 45% of their starting temperature, and then to 300 K in a few ps. VASP, in r²SCAN at one k-point, without spin, then relaxed each glass's atoms and volume at 0 K. So fast a quench leaves more disorder than a real glass has, and the composition may really crystallise or unmix.", "cell": "Number 5 of 5. One cell's values scatter about the glass's.", "atoms_in_the_cell": {"Al": 22, "W": 78}, "structure": {"method": "A learned potential's quench, relaxed in r²SCAN by VASP.", "cubic_cell_side_angstrom": 11.702, "positions_angstrom": {"Al": [[8.93, 6.99, 7.95], [9.1, 10.81, 5.33], [5.4, 7.82, 11.32], [9.56, 5.67, 5.67], [3.12, 10.95, 9.86], [11.12, 0.99, 1.67], [7.25, 9.3, 8.87], [9.25, 5.79, 0.95], [8.56, 11.13, 1.77], [4.47, 7.87, 6.71], [1.55, 4.12, 5.75], [8.33, 4.07, 7.34], [0.69, 9.62, 10.34], [10.71, 7.36, 2.76], [2.62, 4.87, 3.01], [4.25, 6.82, 1.83], [4.62, 9.02, 9.44], [7.26, 8.65, 6.26], [1.24, 6.7, 9.67], [2.46, 0.12, 7.55], [6.05, 9.64, 2.26], [9.69, 8.86, 10.04]], "W": [[5.77, 3.19, 6.06], [0.27, 5.87, 4.41], [10.27, 5.72, 10.13], [11.46, 8.19, 8.19], [0.57, 2.54, 7.89], [3.24, 2.54, 4.1], [4.19, 0.15, 2.76], [4.79, 1.33, 8.55], [6.7, 5.86, 6.14], [1.43, 11.7, 3.32], [7.47, 1.95, 8.66], [8.6, 1.97, 2.64], [2.58, 5.45, 0.1], [6.12, 2.58, 10.91], [7.03, 11.54, 3.91], [10.09, 4.31, 3.16], [7.4, 9.81, 11.5], [5.67, 4.19, 8.52], [3.31, 2.68, 7.04], [11.38, 7.52, 11.68], [9.95, 0.9, 7.11], [7.29, 3.9, 1.54], [10.42, 10.72, 11.66], [2.33, 4.7, 8.32], [1.18, 1.27, 5.63], [5.62, 5.26, 11.53], [4.51, 10.25, 0.34], [2.16, 1.71, 9.76], [3.22, 7.38, 4.31], [5.21, 9.86, 4.8], [1.66, 7.17, 2.06], [10.56, 10.29, 3.27], [0.03, 11.48, 8.63], [9.99, 2.96, 9.17], [2.68, 10.1, 5.47], [7.95, 1.66, 5.63], [10.52, 1.13, 4.31], [4.04, 1.14, 11.52], [0.65, 4.01, 10.38], [3.82, 6.56, 9.3], [2.7, 8.45, 11.38], [5.82, 7.43, 4.12], [6.34, 0.73, 1.22], [0.24, 5.04, 1.41], [0.52, 9.5, 1.48], [6.13, 11.5, 10.04], [10.66, 3.3, 5.86], [4.02, 5.24, 5.95], [8.18, 8.98, 3.63], [7.19, 11.4, 7.12], [9.19, 8.58, 1.14], [10.17, 3.36, 0.42], [2.22, 9.11, 8.1], [10.08, 8.21, 5.4], [6.89, 7.04, 1.53], [8.53, 1.42, 11.5], [8.98, 11.47, 9.51], [3.14, 9.48, 2.52], [8.27, 6.35, 3.53], [0.1, 10.52, 6.08], [4.8, 10.5, 7.48], [8.01, 4.27, 10.43], [0.64, 2.98, 3.43], [9.54, 9.77, 7.56], [1.71, 6.9, 6.73], [7.91, 3.95, 4.55], [4.42, 0.68, 5.63], [5.98, 2.21, 3.56], [3.76, 3.65, 10.3], [6.28, 6.73, 8.67], [5.42, 4.87, 3.55], [7.89, 7.07, 10.64], [4.47, 3.21, 1.49], [11.42, 1.32, 10.75], [1.88, 2.54, 1.11], [11.32, 5.27, 7.66], [1.88, 11.48, 0.54], [0.79, 8.72, 4.2]]}}, "density": {"method": "The volume that VASP's r²SCAN gave after the learned potential's quench.", "known_error": "Against 31 measured amorphous metals it was 3% high on average, and its root-mean-square error in a change was 9%.", "g_per_cm3": 15.5}, "resistivity": {"method": "Calculated by the Kubo–Greenwood formula, in r²SCAN without spin, by our plane-wave PAW DFT code, at 500 eV on a shifted 3×3×3 mesh. The formula's delta function is broadened to a half-width of 0.1 eV at 1/e of its height. The conductivity is averaged over the axes. The structure is VASP's relaxed one, with no thermal motion, so the temperature enters only by the Fermi function. Spin–orbit coupling, localisation beyond the cell, and a real sample's impurities, voids and surfaces are left out.", "known_error": "It narrowly missed our bar on 93 measured amorphous metals with under 40% of Mn, Fe and Co. It was about 10% low on average, and the root-mean-square error of the logarithm was 26% (32% among films), against 53% for one constant. By a split made afterwards, the 71 that are based on transition metals give 21% against 28%, with 83% of clearly different pairs in the right order, where our bar is 85%. All ten that measure over 300 µΩ cm came out at 0.4 to 0.7 of that. Only one of the 93 held nitrogen, and none was a boride or phosphide of an early transition metal.", "cautions": ["Some of these results are doubtful; see the notes after them."], "at_300_k_microohm_cm": 175.0, "at_other_broadenings_microohm_cm": {"0.05 eV": 185.0, "0.2 eV": 171.0, "0.4 eV": 161.0}, "notes_on_the_results": {"cautions": ["In this cell, Bragg reflections are stronger than in most of our glasses, and such partial order can lower the resistivity.", "In this cell, the program found no broadening at which the conductivity is level at 300 K.", "Among the checked alloys that were calculated at 100 to 200 µΩ cm, one constant did as well as this method (22%), so a small difference from another such alloy may not be real."]}}, "density_of_states": {"method": "Our sums over the same levels, in r²SCAN without spin, by our plane-wave PAW DFT code, each broadened by exp(−x²/s²) with s = 0.15 eV, and counting both spins.", "known_error": "It wasn't checked against measurements. A measured Sommerfeld coefficient is larger than the bare one, by the electrons' coupling to vibrations and spins.", "at_the_fermi_level_per_ev_and_atom": 0.57}, "run_times": ["r²SCAN ground state and Kubo–Greenwood sums in our DFT code (100 atoms): 206 s on 16 vCPUs (AMD EPYC)."]}